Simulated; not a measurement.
{"material": "Ni(111) on RhSi(001) (FeSi structure)", "family": "metal films on ceramics with which they would react", "design": {"metal": "Ni(111)", "substrate": "RhSi(001)"}, "interface": "Ni(111) on RhSi(001) (FeSi structure)", "metal_structure": "fcc", "model": "A clean film on a clean face, at 0 K. It is strained to a common cell with at least six of its atoms to a layer, and never to a smaller one or a multiple of that, even where the two lattices match, so it usually meets the face at many different sites. The work of adhesion is the work to part them, or twice the metal's surface energy if that is less. The contact angle follows from it by the Young–Dupré equation.", "method": "r²SCAN+rVV10 with PAW at 450 eV, in the DFT code. The learned potential PET-MAD searched for the face's reconstruction and the film's placing, and DFT relaxed the lowest that it found, with the ceramic's lower half held and the film's outer layers rigid. There is no dipole correction. Each material's crystal and surface energy, and an insulator's band edges, were calculated once beforehand, and aren't among this design's timed runs.", "check_against_measurements": {"summary": "This method failed its check. On 45 pairs that would react, changes in the work of adhesion were 1.3 J/m² from those of liquid drops, mostly read at second hand, where 0.45 was allowed and predicting none gives 0.94. Under half of the large changes had the right sign. The drops' works were divided by 0.78, for temperature. A real drop lies on the products of its reaction, while this film lies on the unreacted crystal. The angle was not scored, and the height and any barrier are unchecked.", "properties": {}}, "warnings": ["The pair was screened for reactions by a potential with no spin, which can miss this metal's."], "work_of_adhesion_J_per_m2": 3.55, "work_to_part_J_per_m2": 3.55, "work_to_part_before_sides_relax_J_per_m2": 3.97, "work_to_part_by_PET_MAD_J_per_m2": 3.43, "given_back_as_sides_relax_J_per_m2": {"film": 0.12, "ceramic": 0.3}, "contact_angle_degrees": 64, "metal_surface_energy_J_per_m2": 2.47, "ceramic_surface_energy_mean_of_both_faces_J_per_m2": 1.84, "first_layer_above_highest_ceramic_atom_angstrom": 1.9, "first_layer_to_nearest_ceramic_atom": {"Ni–Rh": {"least_angstrom": 2.43, "mean_angstrom": 2.64, "film_atoms": 17, "film_atoms_near_the_least": 12, "near_means_within_angstrom": 0.35}, "Ni–Si": {"least_angstrom": 2.21, "mean_angstrom": 2.41, "film_atoms": 17, "film_atoms_near_the_least": 13, "near_means_within_angstrom": 0.35}}, "in_the_top_angstrom_of_a_cell_of_the_bare_face": "2 Rh and 2 Si", "area_angstrom2": 87.3, "film_principal_strains": [0.0245, -0.0363], "angle_as_laid_between_film_shortest_in_plane_bond_and_face_shortest_repeat_degrees": 6.3, "k_mesh": [4, 2, 1], "crystals": ["RhSi is indexed in P213, with a = 4.672 Å, as DFT relaxed it. It started from the Materials Project's entry mp-1483, which PET-MAD relaxed first."], "structure_relaxed_by_PET_MAD": {"cell_angstrom": [[4.672, 4.672, 0.0], [-9.345, 9.345, 0.0], [0.0, 0.0, 26.737]], "elements": ["Rh", "Rh", "Rh", "Rh", "Si", "Si", "Si", "Si", "Si", "Si", "Si", "Si", "Rh", "Rh", "Rh", "Rh", "Rh", "Rh", "Rh", "Rh", "Si", "Si", "Si", "Si", "Si", "Si", "Si", "Si", "Rh", "Rh", "Rh", "Rh", "Rh", "Rh", "Rh", "Rh", "Si", "Si", "Si", "Si", "Si", "Si", "Si", "Si", "Rh", "Rh", "Rh", "Rh", "Rh", "Rh", "Rh", "Rh", "Si", "Si", "Si", "Si", "Si", "Si", "Si", "Si", "Rh", "Rh", "Rh", "Rh", "Ni", "Ni", "Ni", "Ni", "Ni", "Ni", "Ni", "Ni", "Ni", "Ni", "Ni", "Ni", "Ni", "Ni", "Ni", "Ni", "Ni", "Ni", "Ni", "Ni", "Ni", "Ni", "Ni", "Ni", "Ni", "Ni", "Ni", "Ni", "Ni", "Ni", "Ni", "Ni", "Ni", "Ni", "Ni", "Ni", "Ni", "Ni", "Ni", "Ni", "Ni", "Ni", "Ni", "Ni", "Ni", "Ni", "Ni", "Ni", "Ni", "Ni", "Ni", "Ni", "Ni", "Ni", "Ni", "Ni", "Ni", "Ni", "Ni", "Ni", "Ni", "Ni", "Ni", "Ni", "Ni", "Ni", "Ni", "Ni"], "positions_angstrom": [[-3.872, 5.392, 5.5], [-3.872, 10.064, 5.5], [-8.545, 10.064, 5.5], [0.8, 5.392, 5.5], [-3.092, 7.663, 5.532], [-3.092, 12.335, 5.532], [1.581, 2.99, 5.532], [1.581, 7.663, 5.532], [-1.546, 5.428, 6.176], [-1.546, 10.1, 6.176], [-6.218, 10.1, 6.176], [3.127, 5.428, 6.176], [-0.74, 7.736, 6.316], [-5.412, 7.736, 6.316], [-5.412, 12.408, 6.316], [-0.74, 3.064, 6.316], [-3.04, 8.623, 7.76], [-7.712, 8.623, 7.76], [1.633, 3.95, 7.76], [-3.04, 3.95, 7.76], [-3.93, 6.275, 7.733], [-3.93, 10.948, 7.733], [0.742, 1.603, 7.733], [0.742, 6.275, 7.733], [-0.737, 8.608, 8.598], [-5.41, 8.608, 8.598], [3.935, 3.935, 8.598], [-0.737, 3.935, 8.598], [-1.622, 6.295, 8.622], [-6.295, 6.295, 8.622], [-6.295, 10.967, 8.622], [-1.622, 1.622, 8.622], [-3.962, 5.39, 10.021], [-3.952, 10.047, 10.036], [0.727, 0.714, 10.039], [0.712, 5.398, 10.012], [-3.093, 7.747, 10.187], [-7.757, 7.751, 10.184], [1.594, 3.091, 10.14], [-3.084, 3.084, 10.152], [-1.607, 5.421, 10.916], [-1.616, 10.067, 10.928], [-6.288, 10.033, 10.872], [3.053, 5.399, 10.885], [-0.716, 7.764, 10.953], [-5.404, 7.75, 10.973], [-5.386, 12.446, 10.934], [-0.698, 3.1, 10.932], [-3.111, 8.609, 12.527], [-7.826, 8.622, 12.546], [1.593, 4.003, 12.452], [-3.045, 3.991, 12.454], [-3.854, 6.266, 13.4], [-3.911, 10.967, 13.361], [0.807, 1.67, 13.151], [0.859, 6.368, 13.316], [-0.649, 8.641, 13.214], [-5.418, 8.66, 13.258], [3.881, 3.947, 13.295], [-0.663, 3.963, 13.244], [-1.493, 6.261, 13.153], [-6.242, 6.238, 13.152], [-6.239, 10.927, 13.036], [-1.497, 1.603, 13.085], [-4.315, 12.552, 15.11], [-0.726, 15.007, 15.295], [-1.875, 12.819, 15.159], [-5.71, 14.483, 15.281], [-2.15, 16.989, 15.158], [-3.199, 14.768, 15.133], [-7.135, 16.454, 15.262], [-8.211, 14.231, 15.088], [-4.636, 16.708, 15.093], [-8.485, 18.375, 15.067], [-9.561, 16.212, 15.285], [-6.028, 18.651, 15.252], [-9.801, 20.292, 15.37], [-10.978, 18.085, 15.192], [-7.373, 20.566, 15.356], [-12.284, 19.982, 15.343], [-8.723, 22.45, 15.115], [-3.2, 13.362, 17.2], [-4.292, 11.169, 17.261], [-0.72, 13.617, 17.228], [-4.548, 15.292, 17.22], [-5.661, 13.075, 17.222], [-2.1, 15.561, 17.222], [-5.924, 17.208, 17.231], [-7.052, 15.002, 17.231], [-3.473, 17.481, 17.182], [-7.332, 19.116, 17.255], [-8.403, 16.946, 17.248], [-4.83, 19.407, 17.231], [-8.679, 21.069, 17.288], [-9.79, 18.838, 17.237], [-10.876, 16.671, 17.28], [-11.16, 20.796, 17.288], [-12.276, 18.569, 17.255], [-2.037, 14.139, 19.236], [-3.137, 11.94, 19.236], [-4.236, 9.742, 19.236], [-3.412, 16.063, 19.236], [-4.511, 13.864, 19.236], [-5.61, 11.666, 19.236], [-4.786, 17.987, 19.236], [-5.885, 15.788, 19.236], [-6.985, 13.59, 19.236], [-6.16, 19.911, 19.236], [-7.26, 17.712, 19.236], [-8.359, 15.513, 19.236], [-7.534, 21.835, 19.236], [-8.634, 19.636, 19.236], [-9.733, 17.437, 19.236], [-10.008, 21.56, 19.236], [-11.107, 19.361, 19.236], [-4.419, 12.49, 21.237], [-0.846, 14.964, 21.237], [-1.946, 12.765, 21.237], [-5.794, 14.414, 21.237], [-2.221, 16.888, 21.237], [-3.32, 14.689, 21.237], [-7.168, 16.338, 21.237], [-8.267, 14.139, 21.237], [-4.694, 16.613, 21.237], [-8.542, 18.262, 21.237], [-9.642, 16.063, 21.237], [-6.068, 18.537, 21.237], [-9.916, 20.186, 21.237], [-11.016, 17.987, 21.237], [-7.443, 20.461, 21.237], [-12.39, 19.911, 21.237], [-8.817, 22.385, 21.237]]}, "structure_relaxed_by_DFT": {"cell_angstrom": [[4.672, 4.672, 0.0], [-9.345, 9.345, 0.0], [0.0, 0.0, 26.737]], "elements": ["Rh", "Rh", "Rh", "Rh", "Si", "Si", "Si", "Si", "Si", "Si", "Si", "Si", "Rh", "Rh", "Rh", "Rh", "Rh", "Rh", "Rh", "Rh", "Si", "Si", "Si", "Si", "Si", "Si", "Si", "Si", "Rh", "Rh", "Rh", "Rh", "Rh", "Rh", "Rh", "Rh", "Si", "Si", "Si", "Si", "Si", "Si", "Si", "Si", "Rh", "Rh", "Rh", "Rh", "Rh", "Rh", "Rh", "Rh", "Si", "Si", "Si", "Si", "Si", "Si", "Si", "Si", "Rh", "Rh", "Rh", "Rh", "Ni", "Ni", "Ni", "Ni", "Ni", "Ni", "Ni", "Ni", "Ni", "Ni", "Ni", "Ni", "Ni", "Ni", "Ni", "Ni", "Ni", "Ni", "Ni", "Ni", "Ni", "Ni", "Ni", "Ni", "Ni", "Ni", "Ni", "Ni", "Ni", "Ni", "Ni", "Ni", "Ni", "Ni", "Ni", "Ni", "Ni", "Ni", "Ni", "Ni", "Ni", "Ni", "Ni", "Ni", "Ni", "Ni", "Ni", "Ni", "Ni", "Ni", "Ni", "Ni", "Ni", "Ni", "Ni", "Ni", "Ni", "Ni", "Ni", "Ni", "Ni", "Ni", "Ni", "Ni", "Ni", "Ni", "Ni", "Ni"], "positions_angstrom": [[-3.872, 5.392, 5.5], [-3.872, 10.064, 5.5], [-8.545, 10.064, 5.5], [0.8, 5.392, 5.5], [-3.092, 7.663, 5.532], [-3.092, 12.335, 5.532], [1.581, 2.99, 5.532], [1.581, 7.663, 5.532], [-1.546, 5.428, 6.176], [-1.546, 10.1, 6.176], [-6.218, 10.1, 6.176], [3.127, 5.428, 6.176], [-0.74, 7.736, 6.316], [-5.412, 7.736, 6.316], [-5.412, 12.408, 6.316], [-0.74, 3.064, 6.316], [-3.04, 8.623, 7.76], [-7.712, 8.623, 7.76], [1.633, 3.95, 7.76], [-3.04, 3.95, 7.76], [-3.93, 6.275, 7.733], [-3.93, 10.948, 7.733], [0.742, 1.603, 7.733], [0.742, 6.275, 7.733], [-0.737, 8.608, 8.598], [-5.41, 8.608, 8.598], [3.935, 3.935, 8.598], [-0.737, 3.935, 8.598], [-1.622, 6.295, 8.622], [-6.295, 6.295, 8.622], [-6.295, 10.967, 8.622], [-1.622, 1.622, 8.622], [-3.98, 5.38, 10.012], [-3.973, 10.035, 10.025], [0.723, 0.707, 10.065], [0.69, 5.404, 10.008], [-3.089, 7.738, 10.167], [-7.76, 7.72, 10.147], [1.61, 3.099, 10.103], [-3.084, 3.084, 10.133], [-1.614, 5.417, 10.902], [-1.612, 10.053, 10.918], [-6.263, 10.044, 10.894], [3.054, 5.421, 10.888], [-0.7, 7.745, 10.957], [-5.387, 7.734, 10.965], [-5.394, 12.419, 10.927], [-0.691, 3.091, 10.925], [-3.123, 8.653, 12.483], [-7.815, 8.584, 12.464], [1.645, 4.086, 12.38], [-3.03, 4.031, 12.439], [-3.922, 6.318, 13.253], [-4.006, 10.973, 13.167], [0.734, 1.59, 12.453], [0.822, 6.379, 13.032], [-0.663, 8.671, 13.179], [-5.454, 8.712, 13.204], [3.887, 4.01, 13.245], [-0.628, 4.026, 13.207], [-1.539, 6.308, 13.143], [-6.296, 6.264, 13.14], [-6.378, 10.997, 13.073], [-1.487, 1.69, 13.147], [-4.402, 12.621, 15.077], [-0.819, 15.096, 15.258], [-1.97, 12.914, 15.095], [-5.801, 14.543, 15.264], [-2.241, 17.071, 15.149], [-3.321, 14.868, 15.011], [-7.221, 16.522, 15.214], [-8.294, 14.313, 14.972], [-4.712, 16.775, 15.092], [-8.552, 18.464, 15.043], [-9.615, 16.294, 15.204], [-6.109, 18.721, 15.196], [-9.867, 20.393, 15.315], [-11.054, 18.179, 15.124], [-7.458, 20.646, 15.276], [-12.392, 20.071, 15.248], [-8.802, 22.542, 15.095], [-3.282, 13.449, 17.136], [-4.368, 11.243, 17.208], [-0.805, 13.688, 17.174], [-4.631, 15.368, 17.164], [-5.744, 13.145, 17.188], [-2.19, 15.635, 17.16], [-6.011, 17.287, 17.174], [-7.142, 15.084, 17.176], [-3.56, 17.567, 17.138], [-7.41, 19.208, 17.198], [-8.492, 17.025, 17.198], [-4.912, 19.49, 17.155], [-8.753, 21.148, 17.238], [-9.87, 18.924, 17.175], [-10.952, 16.757, 17.2], [-11.248, 20.872, 17.216], [-12.353, 18.659, 17.197], [-2.112, 14.225, 19.184], [-3.212, 12.026, 19.184], [-4.311, 9.828, 19.184], [-3.487, 16.149, 19.184], [-4.586, 13.95, 19.184], [-5.686, 11.752, 19.184], [-4.861, 18.073, 19.184], [-5.96, 15.874, 19.184], [-7.06, 13.676, 19.184], [-6.235, 19.997, 19.184], [-7.335, 17.798, 19.184], [-8.434, 15.6, 19.184], [-7.61, 21.921, 19.184], [-8.709, 19.722, 19.184], [-9.808, 17.524, 19.184], [-10.083, 21.646, 19.184], [-11.182, 19.447, 19.184], [-4.494, 12.576, 21.185], [-0.921, 15.05, 21.185], [-2.021, 12.851, 21.185], [-5.869, 14.5, 21.185], [-2.296, 16.974, 21.185], [-3.395, 14.775, 21.185], [-7.243, 16.424, 21.185], [-8.342, 14.225, 21.185], [-4.769, 16.699, 21.185], [-8.617, 18.348, 21.185], [-9.717, 16.149, 21.185], [-6.144, 18.623, 21.185], [-9.992, 20.272, 21.185], [-11.091, 18.073, 21.185], [-7.518, 20.547, 21.185], [-12.465, 19.997, 21.185], [-8.892, 22.471, 21.185]]}, "notes_on_the_results": {"warnings": ["By PET-MAD's energies of known phases, these two would react, by 0.14 eV an atom. This is their contact before any new phase has grown."]}, "run_times": ["search of a film's placings with PET-MAD (132 atoms): 157 s on 16 vCPUs (AMD EPYC).", "r²SCAN+rVV10 relaxation of a slab (132 atoms): 1,740 s on 60 vCPUs (Intel Xeon).", "r²SCAN+rVV10 relaxation of a slab, 4 runs (64 to 68 atoms): 74 to 543 s each on 16 vCPUs (Intel Xeon)."]}